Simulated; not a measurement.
{"formula": "LaBi7Ti6O24", "space_group": "P1", "property": "relaxed structure and formation energy", "method": {"name": "r²SCAN", "program": "dft", "known_error": "On oxides and halides in our tests, it missed measured formation enthalpies by 0.07 eV per atom and volumes by 1% on average. Its competing phases and elements may have used any of our builds. Put on one zero, their energies agreed within 0.13 meV per atom in nine of ten, but about one magnetic run in fifty ended in another state."}, "notes": ["The values with spin–orbit coupling rest on a further run, with no atom moved. All the others leave it out. In our tests on four compounds of Pb, formation energies lay 0.12 eV per atom below measured enthalpies on average without the coupling, and 0.03 below with it.", "The hull is built from a list of measured and predicted phases of these elements, in the same method. Most of those were relaxed by a learned potential and then loosely by DFT, which in a few left the potential's cell as it was.", "In our tests the cohesive energies of 22 transition metals missed by 0.4 eV per atom on average, and a compound carries its elements' errors in proportion.", "Without spin–orbit coupling, which lowers free atoms of Tl, Pb, Bi and Po, the cohesive energy is too high.", "A label such as Bi1 counts that element's sites, in the structure's order.", "Our list of phases has no other structure of this formula, so none was compared.", "The relaxed crystal is itself among the listed phases, one from the Materials Project.", "With spin–orbit coupling a gap in r²SCAN is usually too narrow, so it needn't be nearer the real one than the gap without."], "caution": "Some of these results are doubtful; see the notes after them.", "values": {"formation_energy_eV_per_atom": -2.469, "energy_above_hull_meV_per_atom": 0, "cohesive_energy_eV_per_atom": 5.53, "band_gap_eV": 2.83, "gap_is_direct": false, "least_direct_gap_eV": 2.97, "density_g_per_cm3": 7.69, "volume_Å3_per_atom": 12.91, "magnetic_order": "none", "formation_energy_with_spin_orbit_eV_per_atom": -2.379, "band_gap_with_spin_orbit_eV": 2.71, "least_direct_gap_with_spin_orbit_eV": 2.87, "dimensions_of_bonding": 3, "is_polar": true, "nearest_neighbours_Å": {"Ti–O": 1.75, "Bi–O": 2.19, "La–O": 2.47}, "neighbours": {"La": "11 O at 2.47 to 3.03 Å [1 more O at 3.38 Å]", "Bi1": "7 O (6 at 2.24 to 2.55 and 1 at 3.03 Å) [3 more O at 3.15 to 3.16 Å]", "Bi2, Bi3, Bi5, Bi6 and Bi7": "6 O at 2.19 to 2.58 Å", "Bi4": "9 O (5 at 2.27 to 2.50 and 4 at 2.82 to 2.95 Å) [2 more O at 3.18 to 3.24 Å]", "Ti1, Ti2, Ti4 and Ti5": "6 O (5 at 1.75 to 2.09 and 1 at 2.35 to 2.41 Å) [TiO₆ octahedron, uneven bonds, angles 74 to 105°]", "Ti3 and Ti6": "6 O at 1.84 to 2.09 Å [TiO₆ octahedron, uneven bonds, angles 81 to 102°]", "O1 and O11": "2 Ti (1 at 1.98 to 1.99 and 1 at 2.40 to 2.41 Å) and 2 Bi at 2.24 to 2.44 Å", "O2, O12, O13 and O24": "1 Ti at 1.75 to 1.78 Å and 2 Bi at 2.48 to 2.58 Å", "O3": "2 Ti at 1.91 and 2.02 Å (157° apart) and 1 Bi at 2.31 Å", "O4 and O6": "2 Ti (1 at 1.84 and 1 at 2.07 to 2.08 Å) (161 to 162° apart), 1 La at 2.53 to 2.62 Å and 1 Bi at 2.82 to 2.86 Å", "O5 and O8": "2 Ti at 1.93 to 2.09 Å (147° apart), 1 Bi at 2.38 to 2.50 Å and 1 La at 2.47 to 2.51 Å", "O7, O9, O19 and O20": "4 Bi at 2.19 to 2.52 Å", "O10 and O17": "2 Ti at 1.87 to 2.08 Å (150 to 158° apart) and 2 Bi (1 at 2.32 to 2.41 and 1 at 2.83 to 3.03 Å)", "O14 and O23": "2 Ti (1 at 1.95 to 1.97 and 1 at 2.35 to 2.37 Å), 1 Bi at 2.27 to 2.32 Å and 2 La (1 at 2.47 to 2.57 and 1 at 2.95 to 3.00 Å)", "O15": "2 Ti at 1.94 and 2.02 Å (158° apart), 1 Bi at 2.28 Å and 1 La at 3.03 Å", "O16 and O21": "2 Ti at 1.94 to 2.07 Å (145 to 146° apart) and 2 Bi at 2.32 to 2.55 Å", "O18": "2 Ti at 1.85 and 2.09 Å (152° apart), 1 Bi at 2.48 Å and 1 La at 2.71 Å", "O22": "2 Ti at 1.87 and 1.99 Å (162° apart), 1 La at 2.58 Å and 1 Bi at 2.95 Å"}, "shortest_distances_of_other_pairs_Å": {"Bi–Ti": 3.2, "La–Ti": 3.37, "Bi–Bi": 3.66, "La–Bi": 3.72, "Ti–Ti": 3.78}, "lowest_mixture_of_other_formulas": [{"formula": "Bi4Ti3O12", "space_group": "Aea2", "share_of_atoms": 0.5, "formation_energy_eV_per_atom": -2.29, "structure_is_from": "the Materials Project"}, {"formula": "LaBi3Ti3O12", "space_group": "Pc", "share_of_atoms": 0.5, "formation_energy_eV_per_atom": -2.646, "structure_is_from": "the Materials Project"}], "energy_above_that_mixture_meV_per_atom": -1}, "structure": {"cell": {"a": 5.417, "b": 5.445, "c": 16.851, "alpha": 99.24, "beta": 89.93, "gamma": 90.15}, "sites": [["La", "1a", 0.0083, 0.0007, -0.0017], ["Bi", "1a", 0.0077, 0.8349, 0.7378], ["Bi", "1a", 0.025, 0.094, 0.2939], ["Bi", "1a", 0.4793, 0.5922, 0.2934], ["Bi", "1a", 0.5151, 0.4796, 0.0092], ["Bi", "1a", 0.4967, 0.3342, 0.7378], ["Bi", "1a", 0.5237, 0.1736, 0.4474], ["Bi", "1a", 0.9812, 0.6749, 0.447], ["Ti", "1a", 0.0063, 0.587, 0.1283], ["Ti", "1a", -0.0011, 0.3226, 0.6149], ["Ti", "1a", 0.501, 0.9481, 0.8731], ["Ti", "1a", 0.5021, 0.822, 0.6148], ["Ti", "1a", 0.503, 0.0757, 0.1291], ["Ti", "1a", 0.996, 0.4497, 0.8741], ["O", "1a", 0.0608, 0.4408, 0.7574], ["O", "1a", 0.0596, 0.6429, 0.2334], ["O", "1a", 0.2132, 0.6294, 0.6267], ["O", "1a", 0.2099, 0.2, 0.889], ["O", "1a", 0.2328, 0.3116, 0.0946], ["O", "1a", 0.2757, 0.7113, 0.8923], ["O", "1a", 0.2417, 0.4102, 0.3717], ["O", "1a", 0.2707, 0.8109, 0.0952], ["O", "1a", 0.2614, 0.9097, 0.3716], ["O", "1a", 0.2833, 0.128, 0.6276], ["O", "1a", 0.4359, 0.9337, 0.757], ["O", "1a", 0.4457, 0.1456, 0.2342], ["O", "1a", 0.5546, 0.7784, 0.5108], ["O", "1a", 0.5571, 0.0591, 0.9888], ["O", "1a", 0.7192, 0.37, 0.1164], ["O", "1a", 0.7323, 0.59, 0.65], ["O", "1a", 0.7064, 0.2611, 0.8577], ["O", "1a", 0.7912, 0.7663, 0.8622], ["O", "1a", 0.7417, 0.4103, 0.3713], ["O", "1a", 0.7624, 0.9103, 0.3715], ["O", "1a", 0.7641, 0.0916, 0.6506], ["O", "1a", 0.78, 0.8678, 0.1191], ["O", "1a", 0.9341, 0.5312, 0.9893], ["O", "1a", 0.9466, 0.2756, 0.5108]], "relaxed_in": "r²SCAN", "before_relaxation": {"source": "a calculated one from the Materials Project", "space_group": "P1", "cell": {"a": 5.473, "b": 5.521, "c": 16.917, "alpha": 99.37, "beta": 90.04, "gamma": 90.67}, "sites": [["La", "1a", 0, 0, 0], ["Bi", "1a", 0.0059, 0.8296, 0.7405], ["Bi", "1a", 0.0403, 0.1047, 0.2944], ["Bi", "1a", 0.4918, 0.6035, 0.2959], ["Bi", "1a", 0.5009, 0.4722, 0.0088], ["Bi", "1a", 0.5117, 0.3342, 0.7377], ["Bi", "1a", 0.5435, 0.1811, 0.4504], ["Bi", "1a", 0.9964, 0.6855, 0.4471], ["Ti", "1a", 0.0022, 0.5868, 0.1289], ["Ti", "1a", 0.0081, 0.3217, 0.6166], ["Ti", "1a", 0.4935, 0.9472, 0.8724], ["Ti", "1a", 0.5022, 0.821, 0.6155], ["Ti", "1a", 0.5037, 0.0719, 0.1289], ["Ti", "1a", 0.9927, 0.4499, 0.8755], ["O", "1a", 0.0538, 0.4344, 0.7561], ["O", "1a", 0.0606, 0.6425, 0.2337], ["O", "1a", 0.2017, 0.6386, 0.626], ["O", "1a", 0.225, 0.2291, 0.8969], ["O", "1a", 0.2271, 0.3103, 0.093], ["O", "1a", 0.2295, 0.7404, 0.8888], ["O", "1a", 0.2547, 0.4169, 0.3747], ["O", "1a", 0.2683, 0.8093, 0.0945], ["O", "1a", 0.2677, 0.9139, 0.3736], ["O", "1a", 0.2927, 0.1374, 0.6247], ["O", "1a", 0.4203, 0.9365, 0.7562], ["O", "1a", 0.4422, 0.1472, 0.2338], ["O", "1a", 0.5537, 0.7838, 0.5114], ["O", "1a", 0.5574, 0.0528, 0.9892], ["O", "1a", 0.7164, 0.3688, 0.1164], ["O", "1a", 0.7197, 0.5837, 0.6494], ["O", "1a", 0.7218, 0.2312, 0.8549], ["O", "1a", 0.7453, 0.7311, 0.8588], ["O", "1a", 0.7557, 0.4142, 0.3702], ["O", "1a", 0.7685, 0.9124, 0.371], ["O", "1a", 0.7698, 0.0865, 0.6528], ["O", "1a", 0.78, 0.871, 0.1224], ["O", "1a", 0.9226, 0.5403, 0.989], ["O", "1a", 0.9465, 0.2723, 0.5122]]}}, "notes_on_the_results": {"notes": ["DFT reaches this structure both by itself and after a learned potential has taken the relaxation's first steps. No distortion of lower symmetry was looked for, except any that an order of spins or orbitals brings, so the crystal may be unstable against one.", "Through its 11 O, La shares faces with 2 Bi and 6 Ti, edges with 2 Bi and 2 Ti, and corners with 4 La and 1 Bi. Through its 6 to 9 O, each Bi shares faces with 0 to 2 La and 0 to 3 Ti, edges with 0 to 2 La, 0 to 6 Bi and 0 to 4 Ti, and corners with 0 to 1 La, 1 to 4 Bi and 1 to 3 Ti. Through its 6 O, each Ti shares faces with 0 to 2 La and 0 to 2 Bi, edges with 0 to 1 La and 1 to 3 Bi, and corners with 2 to 3 Bi and 5 to 6 Ti (Ti–O–Ti 145 to 162°).", "The formation energy is relative to double hcp La, rhombohedral Bi, ω-Ti (lower in r²SCAN than its usual form) and O₂ molecules.", "No moments survive from a start with parallel spins.", "The band gap is indirect, from the zone-boundary point k = (0.5, −0.5, 0) to Γ. The least direct gap lies at Γ. Here k is in the reciprocal axes of the conventional cell.", "Its band edges weren't searched for again with spin–orbit coupling, so its gap with that may be too wide.", "Without spin–orbit coupling, a wide gap in r²SCAN of an oxide of Bi is typically within about 10% of the measured edge of absorption."]}, "run_times": {"relaxation_and_ground_state": ["The learned potential PET-MAD, first guess at the structure, which DFT may not use (38 atoms): 23 s on 4 vCPUs (Intel Xeon).", "r²SCAN single point, 4 runs (38 atoms): from 31 s (12 k-points) to 2.7 min (84 k-points) on 4 vCPUs, summing to 6.2 min.", "r²SCAN relaxation, 2 runs (38 atoms): 73 s (12 k-points, 8 steps) and 1.7 min (24 k-points, 11 steps) on 4 vCPUs.", "r²SCAN single point with band energies, 2 runs (38 atoms, 24 k-points): 37 s (bands at 29 k-points) and 50 s (bands at 75 k-points) on 16 vCPUs (AMD EPYC).", "r²SCAN+SOC single point with band energies (38 atoms, 12 k-points, bands at 14 k-points): 66 s on 16 vCPUs (AMD EPYC).", "Together these used 79 vCPU-minutes."]}}